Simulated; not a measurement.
{"formula": "Li4Sr3As2P2", "space_group": "Immm", "property": "refractive index and optical absorption", "method": {"name": "r²SCAN by independent particles, moved to HSE06's gap, without excitons, local fields, phonons or spin–orbit coupling", "program": "dft", "known_error": "In our tests on 54 crystals with direct gaps over 1.2 eV, it missed the refractive index measured below the gap by 3% on average, while Abbe numbers were about a quarter too high, and absorption near the edge was often only half the measured."}, "notes": ["Coordinates of k are in the reciprocal axes of the conventional cell."], "caution": "Some of these results are doubtful; see the notes after them.", "values": {"refractive_index_at_long_wavelengths": 2.75, "electronic_permittivity": 7.59, "refractive_index_at_589_nm": 3.09, "refractive_index_at_589_nm_by_polarisation": {"along a": 3.09, "along b": 3.07, "along c": 3.1}, "birefringence_at_long_wavelengths": 0.163, "birefringence_at_589_nm": 0.024, "abbe_number": null, "onset_of_direct_absorption_at_1_per_μm_eV": 1.78, "onset_above_band_gap_eV": 1.14, "onset_of_direct_absorption_at_10_per_μm_eV": 3.02, "direct_absorption_at_589_nm_per_μm": 4.8, "efficiency_of_an_ideal_solar_cell_0.5_μm_thick_by_direct_absorption_percent": 8.9}, "structure": {"cell": {"a": 4.474, "b": 6.884, "c": 14.819}, "sites": [["Li", "8l", 0, 0.3033, 0.3252], ["Sr", "2a", 0, 0, 0], ["Sr", "4j", 0.5, 0, 0.3713], ["As", "4i", 0, 0, 0.2111], ["P", "4h", 0, 0.1659, 0.5]], "relaxed_in": "r²SCAN", "starting_structure": "a calculated one from the Open Quantum Materials Database"}, "ground_state": {"method": "r²SCAN", "program": "dft", "energy_above_hull_meV_per_atom": 0, "magnetic_order": "none"}, "notes_on_the_results": {"notes": ["Every transition is moved up by 0.39 eV, which makes the least direct gap 0.95 eV, as in HSE06. The band gap in HSE06 is 0.64 eV, and without phonons nothing is absorbed between the two.", "The transition across r²SCAN's least direct gap, at a point near k = (0, 0.48, 0.03), is forbidden or nearly so: its Kane energy 2|p|²/m is under 0.01 eV. The first transition at that point whose mean Kane energy is 1 eV or more lies 2.15 eV higher.", "Direct absorption that is under 1 per μm, but can still matter in a thick piece, begins at the least direct gap of 0.95 eV.", "Some polarisation reaches 1 per μm at 1.17 eV, but from 1.35 to 1.71 eV none does, and only at 1.91 eV do they all. By axis, it is first reached at 1.91 eV along a, 1.72 eV along b and 1.17 eV along c. In between, the strongest absorption falls back to 0.92 per μm, at 1.56 eV.", "Up to 8 eV, the mean ε₂, smoothed by 0.1 eV, has a peak of 14 at 4.6 eV.", "Light of 589 nm lies above the direct gap, so the index there is the real part of a complex one, which we haven't tested and which can change fast with the wavelength. The mean index rises by 0.0537 from 656 to 486 nm, for an Abbe number of 38.9, which doesn't count, since the crystal absorbs at or near those wavelengths.", "Sunlight (AM1.5G) offers 61.2 mA/cm² above the band gap of 0.64 eV, of which a film 500 nm thick on a mirror, with no reflection at its front, absorbs 28.0 by direct transitions. With only the radiative loss of a perfect absorber with that gap, a film's efficiency would be 8.9%. With so indirect a gap a real film also absorbs with a phonon's help, as silicon does, and could be far more efficient.", "A weaker band lies below the main absorption, and the onset at 1 per μm may be either's.", "The onsets share the error of HSE06's gap. In our tests on 27 semiconductors to which it gave under 1 eV, HSE06 missed the measured gap by 0.2 eV on average.", "The remaining notes are on the crystal's structure and ground state.", "In r²SCAN, a gap as narrow as this crystal's is often half the real one, or less."]}, "run_times": {"this_property": ["HSE06 single point with band energies (11 atoms, 72 k-points, bands at 5 k-points): 24 s on 16 vCPUs (Intel Xeon).", "r²SCAN single point with independent-particle optics (11 atoms, 135 k-points, 100 bands, k·p interpolation between the k-points): 59 s on 4 vCPUs (Intel Xeon).", "r²SCAN single point with independent-particle optics (11 atoms, 135 k-points, 1 k-point for the optics, 32 empty bands): 25 s on 4 vCPUs (Intel Xeon).", "Together these used 12 vCPU-minutes."]}}